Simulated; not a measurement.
{"formula": "La2AuZn", "space_group": "Pmma", "property": "relaxed structure and formation energy", "method": {"name": "r²SCAN", "program": "dft", "known_error": "On alloys and other crystals with few anions or none in our tests, it missed measured formation enthalpies by 0.05 eV per atom and volumes by 1.5% on average. Its competing phases and elements may have used one too. Put on one zero, their energies agreed within 0.13 meV per atom in nine of ten, but about one magnetic run in fifty ended in another state."}, "notes": ["A learned potential took the relaxation's first steps, and DFT finished it. No distortion of lower symmetry was looked for, except any that an order of spins or orbitals brings, so the crystal may be unstable against one.", "The values with spin–orbit coupling rest on a further run, with no atom moved. All the others leave it out.", "The hull is built from a list of measured and predicted phases of these elements, in the same method. Most of those were relaxed by a learned potential and then loosely by DFT, which in a few left the potential's cell as it was.", "In our tests the cohesive energies of 22 transition metals missed by 0.4 eV per atom on average, and a compound carries its elements' errors in proportion.", "The states at the Fermi level are averaged over about 0.1 eV.", "A label such as La1 counts that element's sites, in the structure's order.", "The formation energy is relative to double hcp La, fcc Au and hcp Zn."], "caution": "Some of these results are doubtful; see the notes after them.", "values": {"formation_energy_eV_per_atom": -0.59, "energy_above_hull_meV_per_atom": 24, "cohesive_energy_eV_per_atom": 3.78, "band_gap_eV": 0.0, "states_at_fermi_level_per_eV_per_atom": 0.78, "unenhanced_sommerfeld_coefficient_mJ_per_K2_per_mol_of_atoms": 1.84, "density_g_per_cm3": 8.41, "volume_Å3_per_atom": 26.68, "magnetic_order": "none", "formation_energy_with_spin_orbit_eV_per_atom": -0.6, "band_gap_with_spin_orbit_eV": 0.0, "states_at_fermi_level_with_spin_orbit_per_eV_per_atom": 0.75, "dimensions_of_bonding": 3, "is_polar": false, "nearest_neighbours_Å": {"La–Zn": 3.19, "La–Au": 3.2}, "neighbours": {"La1": "6 Au (4 at 3.26 and 2 at 3.30 Å), 2 Zn at 3.37 Å and 6 La (2 at 3.74, 2 at 3.75 and 2 at 3.78 Å)", "La2": "6 Zn (2 at 3.19 and 4 at 3.26 Å), 2 Au at 3.20 Å and 6 La (2 at 3.74, 2 at 3.78 and 2 at 3.80 Å)", "Au": "8 La (2 at 3.20, 4 at 3.26 and 2 at 3.30 Å)", "Zn": "8 La (2 at 3.19, 4 at 3.26 and 2 at 3.37 Å)"}, "shortest_distances_of_other_pairs_Å": {"Zn–Zn": 3.58, "Au–Au": 3.78, "Au–Zn": 3.81}, "lowest_mixture_of_other_formulas": [{"formula": "LaAu", "space_group": "Cmcm", "share_of_atoms": 0.5, "formation_energy_eV_per_atom": -0.9, "structure_is_from": "the Materials Project"}, {"formula": "LaZn", "space_group": "Pm-3m", "share_of_atoms": 0.5, "formation_energy_eV_per_atom": -0.329, "structure_is_from": "the Materials Project"}], "energy_above_that_mixture_meV_per_atom": 24}, "structure": {"cell": {"a": 5.302, "b": 3.784, "c": 10.638}, "sites": [["La", "2e", 0.25, 0, 0.1245], ["La", "2e", 0.25, 0, 0.628], ["Au", "2f", 0.25, 0.5, 0.8702], ["Zn", "2f", 0.25, 0.5, 0.3869]], "relaxed_in": "r²SCAN", "before_relaxation": {"source": "a calculated one from the Alexandria database", "space_group": "Pmma", "cell": {"a": 5.316, "b": 3.805, "c": 10.646}, "sites": [["La", "2e", 0.25, 0, 0.1228], ["La", "2e", 0.25, 0, 0.6264], ["Au", "2f", 0.25, 0.5, 0.8688], ["Zn", "2f", 0.25, 0.5, 0.384]]}}, "notes_on_the_results": {"notes": ["Learned potentials relaxed some other structures of this formula and put them higher, and DFT didn't calculate them, so one may still be lower. The nearest is in space group Fm-3m, and is estimated to lie about 25 meV per atom higher.", "The relaxed crystal is itself among the listed phases, one from Alexandria.", "No lower state came from starting with parallel or opposed spins."]}, "run_times": {"relaxation_and_ground_state": ["The learned potential PET-MAD, first guess at the structure, which DFT may not use (8 atoms): 11 s on 4 vCPUs (Intel Xeon).", "r²SCAN single point, 10 runs (8 atoms): from 9 s (180 k-points, light settings) to 25 s (180 k-points, spin-polarised, light settings) on 4 vCPUs (AMD EPYC), summing to 2.7 min.", "r²SCAN single point, 2 runs (16 atoms, 105 k-points, spin-polarised, light settings): 17 to 20 s each on 16 vCPUs (AMD EPYC).", "r²SCAN relaxation (8 atoms, 180 k-points, 4 steps): 10 s on 16 vCPUs (AMD EPYC).", "r²SCAN single point with band energies (8 atoms, 216 k-points, bands at 210 k-points): 15 s on 16 vCPUs (AMD EPYC).", "r²SCAN single point with density of states (8 atoms, 96 k-points, 768-point k-mesh for the density of states): 24 s on 4 vCPUs (AMD EPYC).", "r²SCAN+SOC single point with density of states (8 atoms, 96 k-points, 768-point k-mesh for the density of states): 45 s on 16 vCPUs (AMD EPYC).", "Together these used 42 vCPU-minutes."]}}